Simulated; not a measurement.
{"formula": "ZrTiGa", "space_group": "P6_3/mmc", "property": "plasma frequency and Fermi velocity", "method": {"name": "r²SCAN", "program": "The DFT code and BoltzTraP2 26.3.1", "known_error": "In our tests on 28 metals, its plasma frequencies missed the measured ones by 13% in the median and were mostly too high, most of all in the magnets Fe and FeSn, at 1.7 and 2.6 times the measured."}, "notes": ["BoltzTraP2 interpolated the bands from 168 irreducible k-points. The sums over the Fermi surface are at 300 K, without spin–orbit coupling. The plasma frequency is Drude's, unscreened. All electrons are taken to have one mean free path λ, which isn't calculated. Correlations that make electrons heavier are left out.", "These are the figures of the magnetic order that is given, and can change much with that order."], "caution": "The crystal's structure or ground state is in some doubt; see the notes after the results.", "values": {"plasma_frequency_eV": 3.62, "rms_fermi_velocity_1e5_m_per_s": 3.29, "resistivity_times_mean_free_path_1e-16_ohm_m2": 12.9, "lowest_plasma_frequency_eV": 3.0, "highest_plasma_frequency_eV": 4.62, "resistivity_times_mean_free_path_along_best_axis_1e-16_ohm_m2": 8.46, "resistivity_times_mean_free_path_along_worst_axis_1e-16_ohm_m2": 17.4}, "structure": {"cell": {"a": 4.632, "c": 5.795}, "sites": [["Zr", "2a", 0, 0, 0], ["Ti", "2c", "1/3", "2/3", 0.25], ["Ga", "2d", "1/3", "2/3", 0.75]], "relaxed_in": "r²SCAN", "starting_structure": "a calculated one from the Alexandria database"}, "ground_state": {"method": "r²SCAN", "program": "dft", "energy_above_hull_meV_per_atom": 70, "magnetic_order": "antiferromagnetic", "kind_of_order_is_decided_in_this_method": false}, "notes_on_the_results": {"notes": ["The plasma frequency is 3.00 eV in the ab plane and 4.62 along c, with a root mean square of 3.62. On their own k-mesh, these sums have 0.83 states per eV and atom at the Fermi level.", "The resistivity times λ is 17.4 × 10⁻¹⁶ Ω m² in the ab plane and 8.46 along c, with a harmonic mean of 12.9.", "The remaining notes are on the crystal's structure and ground state.", "The crystal lies 70 meV per atom above another structure of this formula, one from Alexandria in space group P4/nmm.", "The magnetic order is undecided, since the lowest states are too close to rank with confidence. DFT often gives a metal weak moments that the real one lacks, so this one's may not be real."]}, "run_times": {"this_property": ["r²SCAN single point with band energies (6 atoms, 1,089 k-points, bands at 70 k-points, spin-polarised): 33 s on 4 vCPUs (Intel Xeon).", "r²SCAN single point with band energies, 2 runs (6 atoms, 1,089 k-points, spin-polarised): 13 s (bands at 168 k-points) and 18 s (bands at 320 k-points) on 16 vCPUs (Intel Xeon).", "BoltzTraP2, band interpolation and Boltzmann transport, 2 runs (6 atoms, 8 bands): 5 s (70 irreducible k-points) and 5 s (168 irreducible k-points) on 4 vCPUs (Intel Xeon).", "Together these used 11 vCPU-minutes."]}}